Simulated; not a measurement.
{"formula": "YAlO3", "space_group": "R-3c", "property": "spin–orbit splittings at the band edges", "method": {"name": "r²SCAN with spin–orbit coupling", "program": "dft", "known_error": "In our tests on 11 semiconductors with no atom heavier than tellurium, r²SCAN's split-off energies were typically 5% under the measured ones (in Carrier and Wei, arXiv:cond-mat/0403409), while its gaps are usually too narrow, and its spin splittings have had only one test against measurement (Sakano et al., arXiv:1205.3005)."}, "notes": ["The bands, and so the gap, were made self-consistent with spin–orbit coupling, with no atom moved.", "The crystal has an inversion, which with time reversal keeps every level twofold, so no band's spins are split.", "Coordinates of k are in the reciprocal axes of the conventional cell.", "The remaining notes are on the crystal's structure and ground state.", "The gap in r²SCAN is typically 20 to 30% too narrow, by our tests."], "caution": "The crystal's structure or ground state is in some doubt; see the notes after the results.", "values": {"r²SCAN_gap_without_the_coupling_eV": 5.67, "r²SCAN_gap_with_the_coupling_eV": 5.67, "valence_top_at": "Γ", "conduction_bottom_at": "near k = (0.12, 0, 0.13)", "valence_spin_splitting_meV": 0, "valence_spin_splitting_coefficient_α_eV_Å": 0, "conduction_spin_splitting_meV": 0, "conduction_spin_splitting_coefficient_α_eV_Å": 0}, "structure": {"cell": {"a": 5.261, "c": 12.638}, "sites": [["Y", "6a", 0, 0, 0.25], ["Al", "6b", 0, 0, 0], ["O", "18e", 0.4264, 0, 0.25]], "relaxed_in": "r²SCAN", "starting_structure": "a calculated one from the Open Quantum Materials Database"}, "ground_state": {"method": "r²SCAN", "program": "dft", "energy_above_hull_meV_per_atom": 26, "magnetic_order": "none"}, "notes_on_the_results": {"notes": ["Without the coupling, neither edge is a threefold level that lies clear of the other bands, so no split-off energy is given.", "The remaining notes are on the crystal's structure and ground state.", "The crystal lies 26 meV per atom above another structure of this formula, one from the Materials Project in space group Pnma."]}, "run_times": {"this_property": ["r²SCAN+SOC single point with band energies (10 atoms, 108 k-points, with a search for the band edges over many further k-points): 8 s on 16 vCPUs (AMD EPYC)."]}}